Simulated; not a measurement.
{"formula": "Ba4AgZn", "space_group": "P4/mmm", "property": "magnetic ground state among collinear orders", "method": {"name": "r²SCAN+rVV10", "program": "dft", "known_error": "On metals with no moment on V to Ni or in an f shell in our tests, it told rightly whether a magnet has a net moment or is an antiferromagnet in 4 of 7, gave moments to 7 of 18 that have no magnetic order, and made weak magnets' moments several times too large. Its competing phases and elements may have used any of our builds. Put on one zero, their energies agreed within 0.13 meV per atom in nine of ten, but about one magnetic run in fifty ended in another state."}, "notes": ["The moments are spins alone, and a site's is that within a sphere whose radius is about 0.4 of its atom's shortest bond.", "A label such as Ba2 counts that element's sites, in the structure's order."], "caution": "Some of these results are doubtful; see the notes after them.", "values": {"magnetic_order": "ferromagnetic", "kind_of_order_is_decided_in_this_method": false, "net_moment_μB_per_formula_unit": 0.67, "magnetisation_T": 0.031, "site_moments_μB": {"Ba2": 0.06, "Ag": 0.05, "Zn": 0.07}, "spin_polarisation_at_fermi_level_percent": -1, "list_of_orders": [{"order": "parallel spins", "energy_meV_per_magnetic_atom": 0}, {"order": "no moments", "energy_meV_per_magnetic_atom": 9.0}]}, "structure": {"cell": {"a": 4.098, "c": 15.245}, "sites": [["Ba", "2g", 0, 0, 0.3747], ["Ba", "2h", 0.5, 0.5, 0.127], ["Ag", "1a", 0, 0, 0], ["Zn", "1d", 0.5, 0.5, 0.5]], "relaxed_in": "r²SCAN+rVV10", "starting_structure": "a calculated one from the Alexandria database"}, "ground_state": {"method": "r²SCAN+rVV10", "program": "dft", "energy_above_hull_meV_per_atom": 3}, "notes_on_the_results": {"notes": ["By their coarse meshes of k-points, the list's energies can be several meV off.", "The polarisation is averaged over about 0.1 eV, and is negative since it favours the minority spin.", "The magnetic order is undecided, since no order with opposed spins was tried. The values are for parallel spins. DFT often gives a metal weak moments that the real one lacks, so this one's may not be real.", "This is the lowest state found from two collinear starts. The list's distances and energies, per Ag or Zn atom, are from rougher runs with fewer k-points, on the structure relaxed from parallel spins. With the two compared states relaxed and with the full k-points, the best other state lies 8.7 meV per Ag or Zn atom higher. Most of the moment lies outside the spheres of the atoms that count as magnetic, so these energies aren't couplings between those atoms' spins."]}}